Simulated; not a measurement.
{"formula": "BaCaPt2", "space_group": "P-6m2", "property": "optical response and colour of a metal", "method": {"name": "r²SCAN", "program": "dft", "known_error": "In our tests on 21 metals, its reflectance near 633 nm missed the measured one by 4 percentage points in the median, but by 19 to 28 in copper, TiN and AuAl₂, and in an earlier test by 38 in VN."}, "notes": ["The spectrum is that of independent particles, without local fields or spin–orbit coupling. The free electrons' damping isn't calculated, but taken as 0.1 eV. The transitions between bands are smeared by 0.1 eV, and their lifetimes, which would smooth peaks and dips, are left out.", "A reflectance is a flat surface's at normal incidence, and the colour is that of its mirror reflection in daylight. They and ε are means over polarisations. The film is free-standing and has that mean ε, and the sunlight is AM1.5G. The sphere is far smaller than the wavelength, and a value for a range is a mean over photon energy. The dip is the lowest clear local minimum from 390 to 750 nm, and its place is only rough.", "The lowest plasmon is taken as the first energy at which ε₁ rises through zero with an ε₂ under 2, or under 5 if that zero is sharp. The strongest peak of energy loss can lie far higher."], "values": {"unscreened_plasma_energy_of_free_electrons_eV": 2.19, "least_unscreened_plasma_energy_over_polarisations_eV": 1.9, "polarisation_of_plasmon_and_onset": "along c", "lowest_plasmon_eV": 7.4, "interband_onset_eV": null, "reflectance_percent": {"450 nm": 36, "550 nm": 28, "633 nm": 34, "650 nm": 36}, "permittivity_at_633_nm": {"ε1": 1.8, "ε2": 5.7}, "dip_in_reflectance": {"wavelength_nm": 540, "reflectance_percent": 28}, "interband_ε2": {"0.5 eV": 76, "0.75 eV": 33, "1 eV": 12, "1.25 eV": 7.5, "1.5 eV": 7.0, "2 eV": 5.5, "3 eV": 7.9, "5 eV": 7.4}, "colour_CIELAB": {"L*": 62, "a*": 8, "b*": -7, "C*": 10}, "sunlight_absorbed_by_an_opaque_piece_percent": 57, "daylight_through_a_10_nm_film_percent": 59, "width_of_hyperbolic_range_eV": 0.0, "absorption_of_a_small_sphere_in_water_um2_per_um3": {"400 to 700 nm": 16, "700 to 1350 nm": 8.3}, "mean_interband_ε2_from_800_to_2500_nm": 22}, "structure": {"cell": {"a": 4.811, "c": 5.467}, "sites": [["Ba", "1a", 0, 0, 0], ["Ca", "1d", "1/3", "2/3", 0.5], ["Pt", "2i", "2/3", "1/3", 0.2563]], "relaxed_in": "r²SCAN", "starting_structure": "a calculated one from the Open Quantum Materials Database"}, "ground_state": {"method": "r²SCAN", "program": "dft", "energy_above_hull_meV_per_atom": 65, "magnetic_order": "none"}, "notes_on_the_results": {"notes": ["The free electrons' plasma energy is 2.19 eV (1.9 across c and 2.7 along c). The plasmon is given for light polarised along c, where the crystal conducts best. That polarisation's ε₁ first rises through zero at 0.10 eV, but with an ε₂ of 532 that is too damped to count as a plasmon. The lowest zero that is sharp, or has little loss, is the plasmon at 7.40 eV. By axis, the lowest plasmons are: 6.62 eV (a zero at 0.94 eV is too damped) across c and 7.40 eV (a zero at 0.10 eV is too damped) along c.", "Up to 8 eV, the mean ε₂ of the transitions between bands has local peaks of 12 at 4.7 eV and 3.9 at 7.2 eV. For light polarised along c, the ε₂ of the transitions between bands is already over 1 at 0.3 eV, the lowest energy that is looked at, so no onset is given. A clear window, in which it stays under 1 just above the plasmon, is looked for only where the plasmon lies under 5 eV.", "At 633 nm, by axis, ε is 4.9 + 5.2i across c and −4.2 + 6.6i along c. Depending on the polarisation, it reflects 25% across c and 53% along c, a contrast of 29 points by the unrounded values.", "Between 0.5 and 5 eV, a small sphere of it in water absorbs with its most prominent peak at 2.04 eV, where its cross-section for each volume is 18 μm² per μm³ and ε is −3.2 + 6.6i for the polarisation that absorbs most. By 5 eV that cross-section has risen further, to 79. The sphere's plasmon needs ε₁ near −3.5 and a small ε₂.", "From 2.61 eV to 4.72 eV, ε₁ is negative for one polarisation and positive for another, and that is the widest of several such stretches. But to count as hyperbolic it has to be larger in size than ε₂ in both, and no such range is 0.05 eV wide. Within that stretch it comes nearest at 4.32 eV, where ε is 5.8 + 9.5i across c and −3.5 + 5.3i along c."]}, "run_times": {"this_property": ["r²SCAN single point with independent-particle optics (4 atoms, 648 k-points, 80 bands, k·p interpolation between the k-points): 54 s on 4 vCPUs (Intel Xeon)."]}}